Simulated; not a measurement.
{"formula": "Cu3CrO6", "space_group": "R3", "property": "electric field gradients and quadrupole couplings", "method": {"name": "r²SCAN+U (U = 3 eV on Cu and 1 eV on Cr)", "program": "dft", "known_error": "In our tests on 74 crystals, none a known magnet or with a U, 83 quadrupole couplings lay typically 10% from the measured ones, but small ones can be far off, and in four salts with nearly degenerate d orbitals Fe's Mössbauer splittings were mostly 1.6 to 3 times too large."}, "notes": ["The gradients are for atoms at rest. Vzz is the tensor's principal value of largest size. A coupling is the size of eQVzz/h, for the isotope's tabulated quadrupole moment Q (Stone, IAEA, INDC(NDS)-0833, 2021). A site's number counts its element's sites in the structure's order.", "The gradients are those of the magnetic state, whose order, uneven filling of the orbitals or slight distortion can give a site a gradient or an asymmetry that the structure's symmetry forbids. Where it makes a site's atoms differ, the largest is given. An NQR line leaves out the hyperfine field of that order, which would split it.", "The remaining notes are on the crystal's structure and ground state.", "In our tests on ten oxides and oxychlorides of divalent Cu, the gap in r²SCAN with a U missed measured ones by 0.4 eV on average, and was from 1.0 too narrow to 0.4 too wide.", "r²SCAN+U can choose the wrong magnetic order, or give one to a crystal that really has none.", "With a U, an order of the d orbitals can distort a crystal far more than it really does."], "caution": "Some of these results are doubtful; see the notes after them.", "structure": {"cell": {"a": 8.627, "c": 9.063}, "sites": [["Cu", "9b", 0.0278, 0.7478, 0], ["Cu", "9b", 0.0736, 0.3748, 0.2743], ["Cr", "3a", 0, 0, 0.2955], ["Cr", "3a", 0, 0, 0.793], ["O", "9b", 0.0094, 0.1974, 0.4204], ["O", "9b", 0.0166, 0.1839, 0.9249], ["O", "9b", 0.1643, 0.6806, 0.8637], ["O", "9b", 0.1691, 0.6917, 0.3443]], "relaxed_in": "r²SCAN+U (U = 3 eV on Cu and 1 eV on Cr)", "starting_structure": "a calculated one from the Alexandria database"}, "values": {"sites": {"Cu1": {"Vzz_1e21_V_per_m2": -14.1, "asymmetry": 0.41, "Vzz_axis": "at 84° to its shortest bond (to O)", "isotope": "63Cu", "quadrupole_coupling_size_MHz": 75.1, "highest_NQR_line_MHz": 38.6}, "Cu2": {"Vzz_1e21_V_per_m2": -14.8, "asymmetry": 0.09, "Vzz_axis": "at 76° to its shortest bond (to O)", "isotope": "63Cu", "quadrupole_coupling_size_MHz": 78.6, "highest_NQR_line_MHz": 39.3}, "Cr1": {"Vzz_1e21_V_per_m2": -4.4, "asymmetry": 0.0, "isotope": "53Cr", "quadrupole_coupling_size_MHz": 16.0, "highest_NQR_line_MHz": 7.98}, "Cr2": {"Vzz_1e21_V_per_m2": 6.0, "asymmetry": 0.0, "isotope": "53Cr", "quadrupole_coupling_size_MHz": 21.8, "highest_NQR_line_MHz": 10.9}, "O1": {"Vzz_1e21_V_per_m2": -12.9, "asymmetry": 0.38, "isotope": "17O", "quadrupole_coupling_size_MHz": 8.01, "highest_NQR_line_MHz": 2.34}, "O2": {"Vzz_1e21_V_per_m2": 7.41, "asymmetry": 0.87, "isotope": "17O", "quadrupole_coupling_size_MHz": 4.59, "highest_NQR_line_MHz": 1.24}, "O3": {"Vzz_1e21_V_per_m2": 3.48, "asymmetry": 0.5, "isotope": "17O", "quadrupole_coupling_size_MHz": 2.16, "highest_NQR_line_MHz": 0.619}, "O4": {"Vzz_1e21_V_per_m2": -8.94, "asymmetry": 0.73, "isotope": "17O", "quadrupole_coupling_size_MHz": 5.53, "highest_NQR_line_MHz": 1.53}}}, "ground_state": {"method": "r²SCAN+U", "program": "dft", "energy_above_hull_meV_per_atom": 223, "magnetic_order": "antiferromagnetic"}, "notes_on_the_results": {"notes": ["By Löwdin's projections, Cu1's d orbitals hold 9.26 electrons, and dxy + dx²−y² − (dxz + dyz)/2 − dz² is −0.60, with z along the axis of Vzz; Cu2's d orbitals hold 9.23 electrons, and dxy + dx²−y² − (dxz + dyz)/2 − dz² is −0.64, with z along the axis of Vzz. These counts move charge from anions to cations, so they compare only between sites with like neighbours, and to about 0.03 electron. A positive imbalance makes Vzz more positive, but uneven p orbitals, which aren't counted, often outweigh it.", "Where the asymmetry is near 1, Vzz's sign and axis say little.", "The remaining notes are on the crystal's structure and ground state.", "The crystal's relaxation began in space group R-3 with 20 atoms in the primitive cell, and didn't keep that symmetry.", "The electrons with a U may settle in several states, and this is the lowest that a search found in this cell."]}, "run_times": {"this_property": ["r²SCAN+U single point with electric field gradients (40 atoms, 324 k-points, spin-polarised): 8.9 min on 16 vCPUs (AMD EPYC).", "r²SCAN+U single point (40 atoms, 324 k-points, spin-polarised): 9.7 min on 16 vCPUs (AMD EPYC).", "Together these used 5.0 vCPU-hours."]}}